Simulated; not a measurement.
{"formula": "Rb2AgNbSe4", "space_group": "Fddd", "property": "spin–orbit splittings at the band edges", "method": {"name": "r²SCAN with spin–orbit coupling", "program": "dft", "known_error": "In our tests on 11 semiconductors with no atom heavier than tellurium, r²SCAN's split-off energies were typically 5% under the measured ones (in Carrier and Wei, arXiv:cond-mat/0403409), while its gaps are usually too narrow, and its spin splittings have had only one test against measurement (Sakano et al., arXiv:1205.3005)."}, "notes": ["The bands, and so the gap, were made self-consistent with spin–orbit coupling, with no atom moved.", "The crystal has an inversion, which with time reversal keeps every level twofold, so no band's spins are split.", "Coordinates of k are in the reciprocal axes of the conventional cell.", "The remaining notes are on the crystal's structure and ground state.", "r²SCAN+rVV10 puts Cu's and Ag's filled d levels too high, so such a compound's gap is typically 0.6 to 1.1 eV too narrow, and can close."], "values": {"r²SCAN_gap_without_the_coupling_eV": 2.06, "r²SCAN_gap_with_the_coupling_eV": 2.05, "valence_top_at": "near k = (0.49, 0.01, 0.05)", "conduction_bottom_at": "near k = (0, 0, 0.67)", "valence_spin_splitting_meV": 0, "valence_spin_splitting_coefficient_α_eV_Å": 0, "conduction_spin_splitting_meV": 0, "conduction_spin_splitting_coefficient_α_eV_Å": 0}, "structure": {"origin_choice": 2, "cell": {"a": 6.072, "b": 13.82, "c": 24.089}, "sites": [["Rb", "16g", 0.125, 0.125, 0.4435], ["Ag", "8a", 0.125, 0.125, 0.125], ["Nb", "8b", 0.125, 0.125, 0.625], ["Se", "32h", 0.0959, 0.2712, 0.9338]], "relaxed_in": "r²SCAN+rVV10", "starting_structure": "a measured one from the Crystallography Open Database"}, "ground_state": {"method": "r²SCAN+rVV10", "program": "dft", "energy_above_hull_meV_per_atom": 0, "magnetic_order": "none"}, "notes_on_the_results": {"notes": ["Without the coupling, neither edge is a threefold level that lies clear of the other bands, so no split-off energy is given."]}, "run_times": {"this_property": ["r²SCAN single point, 2 runs (16 atoms): 16 s (20 k-points) and 37 s (80 k-points) on 4 vCPUs (AMD EPYC).", "r²SCAN single point with band energies, 3 runs (16 atoms, 20 k-points): from 12 s (bands at 39 k-points) to 17 s (bands at 40 k-points) on 16 vCPUs (AMD EPYC), summing to 44 s.", "r²SCAN+SOC single point with band energies (16 atoms, 20 k-points, with a search for the band edges over many further k-points): 41 s on 16 vCPUs (AMD EPYC).", "Together these used 26 vCPU-minutes."]}}